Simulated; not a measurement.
{"formula": "KFe3Cl8", "space_group": "C2/m", "property": "relaxed structure and formation energy", "method": {"name": "r²SCAN+U+rVV10 (U = 2.5 eV on Fe)", "program": "dft", "known_error": "On oxides and halides with a U in our tests, it missed measured formation enthalpies by 0.03 eV per atom and volumes by 2% on average. Its competing phases and elements may have used any of our builds. Put on one zero, their energies agreed within 0.13 meV per atom in nine of ten, but about one magnetic run in fifty ended in another state."}, "notes": ["A learned potential took the relaxation's first steps, and DFT finished it. No distortion of lower symmetry was looked for, except any that an order of spins or orbitals brings, so the crystal may be unstable against one.", "The hull is built from a list of measured and predicted phases of these elements, in the same method. Most of those were relaxed by a learned potential and then loosely by DFT, which in a few left the potential's cell as it was.", "The energies of the metals with a U, and of O₂, F₂ and Cl₂, each have a shift that is fitted to measured formation enthalpies.", "The states at the Fermi level are averaged over about 0.1 eV.", "A label such as Fe1 counts that element's sites, in the structure's order.", "The formation energy is relative to bcc K, Fe's fitted energy and Cl₂'s fitted energy.", "Our list of phases has no other structure of this formula, so none was compared.", "r²SCAN+U+rVV10 can choose the wrong magnetic order, or give one to a crystal that really has none."], "caution": "Some of these results are doubtful; see the notes after them.", "structure": {"cell": {"a": 9.848, "b": 7.113, "c": 8.886, "beta": 97.12}, "sites": [["K", "2a", 0, 0, 0], ["Fe", "2c", 0, 0, 0.5], ["Fe", "4i", 0.386, 0, 0.7171], ["Cl", "4i", 0.2447, 0, 0.4947], ["Cl", "4i", 0.3127, 0, 0.9428], ["Cl", "8j", 0.0237, 0.2425, 0.7064]], "relaxed_in": "r²SCAN+U+rVV10 (U = 2.5 eV on Fe)", "before_relaxation": {"source": "a calculated one from the Alexandria database", "space_group": "C2/m", "cell": {"a": 10.319, "b": 7.106, "c": 9.178, "beta": 94.83}, "sites": [["K", "2a", 0, 0, 0], ["Fe", "2c", 0, 0, 0.5], ["Fe", "4i", 0.3763, 0, 0.7106], ["Cl", "4i", 0.2329, 0, 0.5109], ["Cl", "4i", 0.3046, 0, 0.9303], ["Cl", "8j", 0.0059, 0.2418, 0.6951]]}}, "values": {"formation_energy_eV_per_atom": -1.273, "energy_above_hull_meV_per_atom": 81, "band_gap_eV": 0.0, "states_at_fermi_level_per_eV_per_atom": 0.67, "unenhanced_sommerfeld_coefficient_mJ_per_K2_per_mol_of_atoms": 1.57, "density_g_per_cm3": 2.64, "volume_Å3_per_atom": 25.73, "magnetic_order": "ferrimagnetic", "kind_of_order_is_decided_in_this_method": false, "net_moment_μB_per_formula_unit": 5.0, "dimensions_of_bonding": 3, "is_polar": false, "nearest_neighbours_Å": {"Fe–Cl": 2.21, "K–Cl": 3.16}, "neighbours": {"K": "6 Cl (4 at 3.16 and 2 at 3.18 Å)", "Fe1": "6 Cl (2 at 2.42 and 4 at 2.51 Å) [FeCl₆ octahedron, angles 87 to 93°]", "Fe2": "4 Cl (1 at 2.21, 1 at 2.27 and 2 at 2.29 Å) [FeCl₄ tetrahedron, angles 105 to 124°]", "Cl1": "2 Fe at 2.27 and 2.42 Å (119° apart)", "Cl2": "1 Fe at 2.21 Å and 1 K at 3.18 Å", "Cl3": "2 Fe at 2.29 and 2.51 Å (125° apart) and 1 K at 3.16 Å"}, "lowest_mixture_of_other_formulas": [{"formula": "FeCl2", "space_group": "C2/m", "share_of_atoms": 0.5, "formation_energy_eV_per_atom": -1.217, "structure_is_from": "the Materials Project"}, {"formula": "KFeCl4", "space_group": "P2_1/c", "share_of_atoms": 0.5, "formation_energy_eV_per_atom": -1.492, "structure_is_from": "the Materials Project"}], "energy_above_that_mixture_meV_per_atom": 81}, "notes_on_the_results": {"notes": ["Through its 6 Cl, Fe1 shares corners with 6 Fe (Fe–Cl–Fe 119 to 125°). Through its 4 Cl, Fe2 shares corners with 3 Fe (Fe–Cl–Fe 119 to 125°). That count leaves out K.", "The magnetic order is undecided, since the lowest states are too close to rank with confidence.", "Occupations of the d shells' natural orbitals, out of 1 for each spin, with U = 2.5 eV on Fe: Fe1, majority 1.00 × 3, 0.99 × 2 and minority 0.99, 0.15, 0.09, 0.03 × 2; Fe2, majority 1.00 × 4, 0.99 and minority 0.60, 0.18, 0.12 × 2, 0.08.", "The electrons with a U may settle in several states, and this is the lowest that a search found in this cell.", "Its Fermi level lies about 0.1 eV above a gap of about 0.5 eV, with 1 electron between them for every 12 atoms, and about 0.1 eV below a gap of about 1.5 eV, with 1 hole between them for every 12 atoms.", "The crystal comes out as a metal with its U, which suits insulators: a U favours moments, and an order of charges or orbitals that would open a gap can be missed."]}, "run_times": {"relaxation_and_ground_state": ["The learned potential PET-OMat, first guess at the structure, which DFT may not use (12 atoms): 12 s on 4 vCPUs (AMD EPYC).", "r²SCAN+U+rVV10 single point, 5 runs (12 atoms): from 11 s (60 k-points, light settings) to 69 s (36 k-points, spin-polarised) on 4 vCPUs (Intel Xeon), summing to 2.3 min.", "r²SCAN+U+rVV10 single point, 17 runs (spin-polarised): from 9 s (12 atoms, 60 k-points, light settings) to 51 s (24 atoms, 32 k-points, light settings) on 16 vCPUs, summing to 5.5 min.", "r²SCAN+U+rVV10 search for the lowest filling of the orbitals, 2 runs (12 atoms, 9 k-points, spin-polarised, light settings): 26 s to 8.5 min each on 4 vCPUs (Intel Xeon).", "r²SCAN+U+rVV10 single point (12 atoms, 36 k-points, spin-polarised): 3.6 min on 4 vCPUs (Intel Xeon).", "r²SCAN+U+rVV10 single point (12 atoms, 60 k-points, spin-polarised, light settings): 3.0 min on 16 vCPUs (AMD EPYC).", "r²SCAN+U+rVV10 relaxation, 4 runs (spin-polarised): from 20 s (12 atoms, 147 k-points, 2 steps) to 53 s (24 atoms, 72 k-points, 5 steps) on 16 vCPUs (AMD EPYC), summing to 2.1 min.", "r²SCAN+U+rVV10 single point with band energies, 2 runs (12 atoms, 324 k-points, spin-polarised): 31 s (bands at 39 k-points) and 35 s (bands at 232 k-points) on 16 vCPUs (AMD EPYC).", "Together these used 4.1 vCPU-hours."]}}